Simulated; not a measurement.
{"formula": "Ca2Au7Zn2", "space_group": "C2/m", "property": "Mössbauer parameters", "of": {"nucleus": "197Au"}, "method": {"name": "r²SCAN", "program": "dft", "known_error": "Those of linear gold(I) were 11 to 38% too small, and those of square-planar gold(III) up to 1.9 mm/s off, most of all where the measured one is near zero."}, "notes": ["Spin–orbit coupling is left out, which can move the gradients at and beside Au. In our tests it moved some heavy elements' by next to nothing, and Bi's in Bi₂Se₃ by over half.", "The line was fitted to shifts from −1.47 to +2.45 mm/s, so one outside that range may be further off."], "structure": {"cell": {"a": 10.262, "b": 9.1, "c": 5.391, "beta": 116.41}, "sites": [["Ca", "4g", 0, 0.2465, 0], ["Au", "2c", 0, 0, 0.5], ["Au", "4i", 0.2736, 0, 0.0148], ["Au", "8j", 0.163, 0.2544, 0.6453], ["Zn", "4i", 0.2687, 0, 0.5119]], "relaxed_in": "r²SCAN", "starting_structure": "a calculated one from the Alexandria database"}, "values": {"sites": {"Au1": {"isomer_shift_mm_per_s": null, "quadrupole_splitting_mm_per_s": 3.21, "Vzz_1e21_V_per_m2": 29.8, "asymmetry": 0.31, "Vzz_axis": "at 57° to its shortest bond (to Zn)"}, "Au2": {"isomer_shift_mm_per_s": null, "quadrupole_splitting_mm_per_s": 2.61, "Vzz_1e21_V_per_m2": 24.3, "asymmetry": 0.25, "Vzz_axis": "at 71° to its shortest bond (to Zn)"}, "Au3": {"isomer_shift_mm_per_s": null, "quadrupole_splitting_mm_per_s": -1.9, "Vzz_1e21_V_per_m2": -17.1, "asymmetry": 0.56, "Vzz_axis": "towards a neighbouring Au"}}}, "ground_state": {"method": "r²SCAN", "program": "dft", "energy_above_hull_meV_per_atom": 61, "magnetic_order": "none"}, "notes_on_the_results": {"notes": ["The parameters are for atoms at rest. Velocities are for the γ ray of 77.3 keV. The splitting has the sign of eQVzz, for the ground level's tabulated quadrupole moment Q of +547 mb (Stone, IAEA, INDC(NDS)-0833, 2021). A site's number counts its element's sites in the structure's order.", "At Au1 the isomer shift comes out as +2.55 mm/s.", "At Au2 the isomer shift comes out as +2.73 mm/s.", "At Au3 the isomer shift comes out as +3.01 mm/s.", "By Löwdin's projections in the DFT code, Au1's d orbitals hold 9.76 electrons, and dxy + dx²−y² − (dxz + dyz)/2 − dz² is −0.03, with z along the axis of Vzz; Au2's d orbitals hold 9.77 electrons, and dxy + dx²−y² − (dxz + dyz)/2 − dz² is −0.03, with z along the axis of Vzz; Au3's d orbitals hold 9.74 electrons, and dxy + dx²−y² − (dxz + dyz)/2 − dz² is +0.02, with z along the axis of Vzz. These counts move charge from anions to cations, so they compare only between sites with like neighbours, and to about 0.03 electron. A positive imbalance makes Vzz more positive, but uneven p orbitals, which aren't counted, often outweigh it.", "The isomer shift is against a source in Pt, from the density at the nucleus by a straight line that is fitted to the measured shifts of 12 sites. It misses those by nearly a fifth of their range, so the shift isn't given as a value."]}, "run_times": {"this_property": ["r²SCAN single point with electric field gradients (11 atoms, 936 k-points): 41 s on 16 vCPUs (Intel Xeon).", "r²SCAN single point with electric field gradients on a coarser k-mesh as a check (11 atoms, 441 k-points): 71 s on 4 vCPUs (Intel Xeon).", "r²SCAN single point (11 atoms, 441 k-points): 28 s on 16 vCPUs (Intel Xeon).", "Together these used 23 vCPU-minutes."]}}